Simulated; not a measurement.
{"formula": "YMn6Sn6", "space_group": "P6/mmm", "property": "Bader charges", "method": {"name": "r²SCAN, with Bader's analysis of the density", "program": "our DFT code", "known_error": "In our tests on over 100 crystals, our DFT code's and VASP's mean charges of an element differed by 0.01 e in the median, and by about 0.3 e at most, in perchlorates, where our DFT code's match a calculation with all the electrons."}, "notes": ["Sites are numbered by element in the order of the structure's list, and are given only where an element's atoms differ by 0.05 e or more.", "A Bader charge is not an oxidation state: in a salt it's usually smaller, and in an alloy it also counts how the atoms share the space.", "Our own script averages the atoms' charges, and gives any maximum of the density on a bond between two like atoms of a non-metal or metalloid to those atoms.", "Electrons between the atoms, as in an electride, count as an atom's unless the density has a maximum there.", "The values leave out spin–orbit coupling.", "The remaining notes are on the crystal's structure and ground state.", "r²SCAN can give a metal moments that are too large, or that the real one lacks, and can choose the wrong order.", "r²SCAN's large moments on Mn made several metals' volumes over 5% too large in our tests."], "caution": "The crystal's structure or ground state is in some doubt; see the notes after the results.", "values": {"mean_charges_e": {"Y": 1.57, "Mn": 0.31, "Sn": -0.57}, "charges_of_unlike_sites_e": {"Sn1": -0.85, "Sn2": -0.31, "Sn3": -0.54}, "mean_basin_volumes_Å3": {"Y": 16.5, "Mn": 14.5, "Sn": 25.4}}, "structure": {"cell": {"a": 5.682, "c": 9.142}, "sites": [["Y", "1a", 0, 0, 0], ["Mn", "6i", 0.5, 0, 0.247], ["Sn", "2c", "1/3", "2/3", 0], ["Sn", "2d", "1/3", "2/3", 0.5], ["Sn", "2e", 0, 0, 0.3358]], "relaxed_in": "r²SCAN", "starting_structure": "a calculated one from the Materials Project"}, "ground_state": {"method": "r²SCAN", "program": "our DFT code", "energy_above_hull_meV_per_atom": 4, "magnetic_order": "ferromagnetic", "kind_of_order_is_decided_in_this_method": false}, "notes_on_the_results": {"notes": ["The remaining notes are on the crystal's structure and ground state.", "The magnetic order is undecided, since the lowest states are too close to rank with confidence."]}, "run_times": {"this_property": ["Our DFT code, r²SCAN single point with Bader charges (13 atoms, 600 k-points, spin-polarised): 35 s on 16 vCPUs (AMD EPYC)."]}}